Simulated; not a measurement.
{"formula": "Ba2CuIn7", "space_group": "P-4m2", "property": "electric field gradients and quadrupole couplings", "method": {"name": "r²SCAN", "program": "dft", "known_error": "In our tests on 74 crystals, 83 quadrupole couplings of various elements lay typically 10% from the measured ones, and within 25% four times in five, though small ones can be far off."}, "notes": ["The gradients are for atoms at rest. Vzz is the tensor's principal value of largest size. A coupling is the size of eQVzz/h, for the isotope's tabulated quadrupole moment Q (Stone, IAEA, INDC(NDS)-0833, 2021). A site's number counts its element's sites in the structure's order.", "Spin–orbit coupling is left out, which can move the gradients at and beside In. In our tests it moved some heavy elements' by next to nothing, and Bi's in Bi₂Se₃ by over half."], "caution": "Some of these results are doubtful; see the notes after them.", "values": {"sites": {"Ba": {"Vzz_1e21_V_per_m2": -3.13, "asymmetry": 0.87, "isotope": "137Ba", "quadrupole_coupling_size_MHz": 17.9, "highest_NQR_line_MHz": 10.0}, "Cu": {"Vzz_1e21_V_per_m2": -1.74, "asymmetry": 0.0, "Vzz_axis": "along c", "isotope": "63Cu", "quadrupole_coupling_size_MHz": 9.28, "highest_NQR_line_MHz": 4.64}, "In1": {"Vzz_1e21_V_per_m2": -7.32, "asymmetry": 0.0, "isotope": "115In", "quadrupole_coupling_size_MHz": 137, "highest_NQR_line_MHz": 22.8}, "In2": {"Vzz_1e21_V_per_m2": -9.56, "asymmetry": 0.0, "isotope": "115In", "quadrupole_coupling_size_MHz": 178, "highest_NQR_line_MHz": 29.7}, "In3": {"Vzz_1e21_V_per_m2": -9.25, "asymmetry": 0.0, "isotope": "115In", "quadrupole_coupling_size_MHz": 173, "highest_NQR_line_MHz": 28.8}, "In4": {"Vzz_1e21_V_per_m2": -2.39, "asymmetry": 0.32, "isotope": "115In", "quadrupole_coupling_size_MHz": 44.6, "highest_NQR_line_MHz": 7.37}, "In5": {"Vzz_1e21_V_per_m2": 2.49, "asymmetry": 0.65, "isotope": "115In", "quadrupole_coupling_size_MHz": 46.4, "highest_NQR_line_MHz": 7.47}}}, "structure": {"cell": {"a": 4.883, "c": 11.995}, "sites": [["Ba", "2g", 0, 0.5, 0.2414], ["Cu", "1a", 0, 0, 0], ["In", "1b", 0.5, 0.5, 0], ["In", "1c", 0.5, 0.5, 0.5], ["In", "1d", 0, 0, 0.5], ["In", "2g", 0, 0.5, 0.6411], ["In", "2g", 0, 0.5, 0.8804]], "relaxed_in": "r²SCAN", "starting_structure": "a calculated one from the Alexandria database"}, "ground_state": {"method": "r²SCAN", "program": "dft", "energy_above_hull_meV_per_atom": 59, "magnetic_order": "none"}, "notes_on_the_results": {"notes": ["By Löwdin's projections, Cu's d orbitals hold 9.78 electrons, and dxy + dx²−y² − (dxz + dyz)/2 − dz² is 0.00, with z along the axis of Vzz. These counts move charge from anions to cations, so they compare only between sites with like neighbours, and to about 0.03 electron. A positive imbalance makes Vzz more positive, but uneven p orbitals, which aren't counted, often outweigh it.", "At Ba, In1, In2, In3, In4 and In5, a coarser mesh of k-points may change the gradient by up to a quarter, or by 0.04 × 10²¹ V/m² where it is small.", "Where the asymmetry is near 1, Vzz's sign and axis say little."]}, "run_times": {"this_property": ["r²SCAN single point with electric field gradients, 2 runs (10 atoms): 13 s (648 k-points) and 28 s (1,440 k-points) on 16 vCPUs (AMD EPYC).", "r²SCAN single point (10 atoms, 294 k-points): 36 s on 4 vCPUs (AMD EPYC).", "Together these used 13 vCPU-minutes."]}}